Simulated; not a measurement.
{"formula": "Ce3Al", "space_group": "P6_3/mmc", "property": "relaxed structure and ground state", "method": {"name": "SCAN", "program": "VASP 6.6.1", "in_general": "The crystal is relaxed with density functional theory in VASP, a plane-wave PAW code, using SCAN, a meta-GGA functional, with spin. DFT starts from a learned potential's guess (PET-MAD or PET-OMat) where that lies near the starting structure, and from the starting structure too where the guess goes far. A few collinear magnetic orders are tried wherever a moment survives, and the relaxation keeps the starting symmetry unless such an order lowers it. All this is at 0 K, for perfectly ordered crystals, without zero-point energy, spin–orbit coupling, a Hubbard U or long-range dispersion forces. VASP gives the energies, forces and stresses, and our own optimiser moves the atoms and the cell, with the stress corrected for the finite cutoff."}, "notes": ["Ce's 4f electrons are in the valence. Functionals often place such levels poorly, and we haven't tested SCAN on them."], "structure": {"cell": {"a": 6.72, "c": 5.356}, "sites": [["Ce", "6h", 0.8233, 0.6466, 0.25], ["Al", "2c", "1/3", "2/3", 0.25]], "relaxed_in": "SCAN", "starting_structure": "a measured one from the Crystallography Open Database", "before_relaxation": {"space_group": "P6_3/mmc", "cell": {"a": 7.043, "c": 5.451}, "sites": [["Ce", "6h", 0.8238, 0.6476, 0.25], ["Al", "2c", "1/3", "2/3", 0.25]]}}, "values": {"volume_Å3_per_atom": 26.18, "density_g_per_cm3": 7.09, "formation_energy_eV_per_atom": -0.231, "band_gap_eV": 0.0, "magnetic_order": "ferromagnetic", "net_spin_moment_μB_per_formula_unit": 4.1, "largest_atomic_spin_moment_μB": 1.1}, "measured": ["Measured at an unlisted temperature: a = 7.043 Å and c = 5.451 Å (Havinga, Journal of the Less-Common Metals 41, 241, 1975; COD 1540060). The relaxed volume is 10.6% smaller. In the measured cell, the relaxed fractional coordinates put every atom within 0.01 Å of its measured place."], "notes_on_the_results": {"notes": ["Relaxed Ce₃Al: space group P6_3/mmc, 8 atoms in the primitive cell, 26.18 Å³ per atom, 7.09 g/cm³", "Neighbours: Ce has 8 Ce (2 at 3.16, 4 at 3.38 and 2 at 3.56 Å) and 4 Al (2 at 3.24 and 2 at 3.36 Å) [anticuboctahedron]. Al has 12 Ce (6 at 3.24 and 6 at 3.36 Å) [anticuboctahedron].", "DFT ends in this structure both from the starting structure and from a learned potential's guess.", "Formation energy: −0.231 eV per atom, from fcc Ce (space group Fm-3m) and fcc Al (space group Fm-3m).", "Magnetism: ferromagnetic, with a net moment of 4.10 μB per formula unit (μ₀M = 0.456 T). The moments within atomic spheres, whose radii are about 0.4 of each atom's shortest bond and so grow with it, are Ce 1.10, Al −0.16 μB.", "This is the lowest state found from 11 collinear starts. On the structure relaxed from parallel spins, rougher runs with fewer k-points give the states these energies in meV per Ce, by the share of Ce–Ce pairs that are opposed: parallel, 0; 2/3 at 3.16 Å and none at 3.38 Å, +31; none at 3.16 Å and half at 3.38 Å, +31; none at 3.16 Å and 1/3 at 3.38 Å, +31. With each relaxed and with the full k-points, the best other state (2/3 at 3.16 Å and half at 3.38 Å) lies 12.4 meV per Ce higher. The list leaves out further states, from +46 up.", "Band gap (SCAN): none, so it is a metal. The density of states at the Fermi level, averaged over about 0.1 eV, is 1.68 per eV per atom. Its spin polarisation is 58%, in favour of the majority spin."]}, "run_times": {"this_calculation": ["VASP, SCAN single point, 8 runs (8 atoms, light settings): from 4.9 min (150 k-points) to 3.3 h (150 k-points, spin-polarised) on 4 vCPUs (AMD EPYC), summing to 4.8 h.", "VASP, SCAN single point, 11 runs (spin-polarised): from 8.1 min (8 atoms, 288 k-points) to 1.7 h (16 atoms, 120 k-points) on 16 vCPUs, summing to 6.5 h.", "The learned potential PET-OMat, finite-difference Hessian to precondition DFT's relaxation, 7 runs: from 7 s (8 atoms) to 17 s (16 atoms) on 4 vCPUs, summing to 90 s.", "VASP, SCAN relaxation, 5 runs (spin-polarised): from 19 min (8 atoms, 36 k-points, 6 steps) to 95 min (8 atoms, 150 k-points, 9 steps) on 16 vCPUs, summing to 4.5 h.", "VASP, SCAN relaxation (16 atoms, 45 k-points, spin-polarised, 16 steps): 2.5 h on 32 vCPUs (Intel Xeon).", "VASP, SCAN relaxation, unfinished (16 atoms, 48 k-points, spin-polarised): 6.0 h on 16 vCPUs (AMD EPYC).", "VASP, SCAN single point with band energies (8 atoms, 288 k-points, bands at 68 k-points, spin-polarised): 14 min on 16 vCPUs (Intel Xeon).", "Together these used 375 vCPU-hours."]}}